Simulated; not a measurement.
{"formula": "YCo3C", "space_group": "Pm-3m", "property": "magnetic ordering temperature, exchange couplings and magnons", "method": {"name": "r²SCAN linear response, with a classical Monte Carlo", "program": "The DFT code and UppASD 6.0.2"}, "notes": ["The spins are turned slightly, with all the electrons free to relax, and the energy is mapped on E = −Σ J e·e over pairs of unit vectors, so a positive J favours parallel spins.", "The Curie–Weiss temperature is much rougher than an ordering temperature, and can have the wrong sign where couplings compete.", "A coupling's neighbours are the number of such pairs that an atom of its first site has, on average.", "The remaining notes are on the crystal's structure and ground state.", "r²SCAN puts the magnetic metals Cr, Fe and Co too low in energy beside many of their compounds, so one that has been made can seem unstable, most of all where that element is among its competing phases.", "r²SCAN can give a metal moments that are too large, or that the real one lacks, and can choose the wrong order."], "caution": "Some of these results are doubtful; see the notes after them.", "structure": {"cell": {"a": 3.953}, "sites": [["Y", "1a", 0, 0, 0], ["Co", "3c", 0, 0.5, 0.5], ["C", "1b", 0.5, 0.5, 0.5]], "relaxed_in": "r²SCAN", "starting_structure": "a calculated one from the Alexandria database"}, "values": {"curie_temperature_K": 599, "mean_field_temperature_K": 751, "curie_weiss_temperature_K": 751, "model_keeps_the_order": true, "magnon_bandwidth_meV": 453, "spin_wave_stiffness_meV_Å2": 834, "exchange_stiffness_pJ_per_m": 20, "mean_spins_with_what_they_induce_μB": {"Co": 1.23}, "chief_couplings": [{"pair": "Co–Co", "distance_Å": 2.8, "neighbours": 8, "J_meV": 9.9}, {"pair": "Co–Co", "distance_Å": 3.95, "neighbours": 2, "J_meV": 37.8}, {"pair": "Co–Co", "distance_Å": 3.95, "neighbours": 4, "J_meV": 5.4}, {"pair": "Co–Co", "distance_Å": 4.84, "neighbours": 16, "J_meV": -1.6}, {"pair": "Co–Co", "distance_Å": 5.59, "neighbours": 8, "J_meV": 3.2}, {"pair": "Co–Co", "distance_Å": 5.59, "neighbours": 4, "J_meV": -0.4}, {"pair": "Co–Co", "distance_Å": 6.25, "neighbours": 16, "J_meV": 1.3}, {"pair": "Co–Co", "distance_Å": 6.85, "neighbours": 8, "J_meV": -1.6}]}, "ground_state": {"method": "r²SCAN", "program": "dft", "energy_above_hull_meV_per_atom": 192, "magnetic_order": "ferromagnetic"}, "notes_on_the_results": {"notes": ["In this calculation it is a metal. The moment on Y (0.38 μB) counts as induced, and not as a spin. Induced moments are by Hirshfeld's partitioning.", "All of one atom's couplings add up to: Co +194 meV. The model fades them out between 12 and 24 Å, and each sum is of the faded ones, though the chief couplings are given whole.", "In the model this order is stable against every small turn, so no spiral, canting or other order lies lower.", "Couplings that oppose this order cancel 30% of those that favour it. The Monte Carlo's figure is sensitive to errors in that share.", "The magnons are from linear spin-wave theory without anisotropy. The higher magnons would be broadened by the electrons' spin flips.", "The response is on a k-mesh of 1,458 points, with a smearing of 0.1 eV.", "A metal's distant couplings converge slowly. In our test on 142 metals of up to 16 atoms, by the force theorem, a k-mesh 1.5 times as fine, with the couplings faded out by 36 Å, changed the mean-field temperature by a median 1%. It changed those stiffnesses and magnon speeds that we would give as values by a median 3%, and one in ten by over 14%, and it reversed the order's stability against small turns in 9 of the metals."]}, "run_times": {"this_property": ["r²SCAN single point (5 atoms, 256 k-points, spin-polarised, light settings): 7 s on 4 vCPUs (Intel Xeon).", "r²SCAN single point with exchange couplings (5 atoms, 1,458 k-points, spin-polarised): 4.5 min on 4 vCPUs (Intel Xeon).", "UppASD, classical Heisenberg Monte Carlo temperature scan with the model's ground state and spin waves (3 spins and 4,242 couplings per cell, supercells of some thousands of spins): 8.9 min on 4 vCPUs (AMD EPYC).", "Together these used 54 vCPU-minutes."]}}